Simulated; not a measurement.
{"formula": "HfCrZn11", "space_group": "C2/m", "property": "relaxed structure and formation energy", "method": {"name": "r²SCAN", "program": "dft", "known_error": "On magnetic metals in our tests, it missed measured formation enthalpies by 0.08 eV per atom and volumes by 2% on average. Its competing phases and elements may have used any of our builds. Put on one zero, their energies agreed within 0.13 meV per atom in nine of ten, but about one magnetic run in fifty ended in another state."}, "notes": ["A learned potential took the relaxation's first steps, and DFT finished it. No distortion of lower symmetry was looked for, except any that an order of spins or orbitals brings, so the crystal may be unstable against one.", "The values with spin–orbit coupling rest on a further run, with no atom moved and the spins started along c. All the others leave it out.", "The hull is built from a list of measured and predicted phases of these elements, in the same method. Most of those were relaxed by a learned potential and then loosely by DFT, which in a few left the potential's cell as it was.", "In our tests the cohesive energies of 22 transition metals missed by 0.4 eV per atom on average, and a compound carries its elements' errors in proportion.", "The states at the Fermi level are averaged over about 0.1 eV.", "A label such as Zn1 counts that element's sites, in the structure's order.", "Our list of phases has no other structure of this formula, so none was compared.", "r²SCAN puts the magnetic metals Cr, Fe and Co too low in energy beside many of their compounds, so one that has been made can seem unstable, most of all where that element is among its competing phases. In our tests, the formation energies of CoSb, Co₂P, Zr₂Co, HfCo₂, FeGe, FeSi and Cr₃Si lay about 0.1 to 0.2 eV per atom above measured ones, but those of Pt's alloys with Cr or Fe (CrPt₃, FePt, FePt₃ and Fe₃Pt) lay about as far below.", "r²SCAN can give a metal moments that are too large, or that the real one lacks, and can choose the wrong order."], "values": {"formation_energy_eV_per_atom": -0.069, "energy_above_hull_meV_per_atom": 62, "cohesive_energy_eV_per_atom": 2.07, "band_gap_eV": 0.0, "states_at_fermi_level_per_eV_per_atom": 0.25, "unenhanced_sommerfeld_coefficient_mJ_per_K2_per_mol_of_atoms": 0.6, "density_g_per_cm3": 8.24, "volume_Å3_per_atom": 14.71, "magnetic_order": "antiferromagnetic", "kind_of_order_is_decided_in_this_method": true, "net_moment_μB_per_formula_unit": 0.0, "formation_energy_with_spin_orbit_eV_per_atom": -0.068, "band_gap_with_spin_orbit_eV": 0.0, "states_at_fermi_level_with_spin_orbit_per_eV_per_atom": 0.26, "dimensions_of_bonding": 3, "is_polar": false, "nearest_neighbours_Å": {"Zn–Zn": 2.52, "Cr–Zn": 2.56, "Hf–Zn": 3.01}, "neighbours": {"Hf": "18 Zn at 3.01 to 3.34 Å and 2 Cr at 3.30 Å", "Cr": "10 Zn (4 at 2.56, 2 at 2.57 and 4 at 2.63 Å) and 2 Hf at 3.30 Å [icosahedron]", "Zn1": "8 Zn (4 at 2.52 and 4 at 2.68 Å), 2 Cr at 2.57 Å and 2 Hf at 3.34 Å [icosahedron]", "Zn2": "10 Zn at 2.52 to 2.66 Å and 2 Hf at 3.30 Å [icosahedron]", "Zn3": "9 Zn at 2.52 to 2.85 Å, 1 Cr at 2.56 Å and 2 Hf at 3.14 and 3.17 Å [distorted icosahedron]", "Zn4": "11 Zn at 2.60 to 3.15 Å, 1 Cr at 2.63 Å and 1 Hf at 3.01 Å"}, "lowest_mixture_of_other_formulas": [{"formula": "Hf5Zn39", "space_group": "C2/m", "share_of_atoms": 0.483, "formation_energy_eV_per_atom": -0.155, "structure_is_by_analogy": true}, {"formula": "HfZn12", "space_group": "I4/mmm", "share_of_atoms": 0.286, "formation_energy_eV_per_atom": -0.106, "structure_is_from": "Alexandria"}, {"formula": "CrZn2", "space_group": "P6_3/mmc", "share_of_atoms": 0.231, "formation_energy_eV_per_atom": -0.114, "structure_is_by_analogy": true}], "energy_above_that_mixture_meV_per_atom": 62}, "structure": {"cell": {"a": 5.138, "b": 12.171, "c": 6.596, "beta": 111.95}, "sites": [["Hf", "2a", 0, 0, 0], ["Cr", "2c", 0, 0, 0.5], ["Zn", "2d", 0, 0.5, 0.5], ["Zn", "4e", 0.25, 0.25, 0], ["Zn", "8j", 0.105, 0.3937, 0.2111], ["Zn", "8j", 0.1666, 0.1748, 0.3488]], "relaxed_in": "r²SCAN", "before_relaxation": {"source": "a calculated one from the Alexandria database", "space_group": "C2/m", "cell": {"a": 5.234, "b": 12.36, "c": 6.609, "beta": 111.97}, "sites": [["Hf", "2a", 0, 0, 0], ["Cr", "2c", 0, 0, 0.5], ["Zn", "2d", 0, 0.5, 0.5], ["Zn", "4e", 0.25, 0.25, 0], ["Zn", "8j", 0.1086, 0.394, 0.2121], ["Zn", "8j", 0.1628, 0.1726, 0.3497]]}}, "notes_on_the_results": {"notes": ["The formation energy is relative to hcp Hf, antiferromagnetic bcc Cr and hcp Zn."]}, "run_times": {"relaxation_and_ground_state": ["The learned potential PET-OMat, first guess at the structure, which DFT may not use (13 atoms): 7 s on 4 vCPUs (Intel Xeon).", "r²SCAN single point (13 atoms, 48 k-points, spin-polarised): 34 s on 4 vCPUs (Intel Xeon).", "r²SCAN single point, 9 runs (spin-polarised): from 16 s (13 atoms, 192 k-points, light settings) to 3.8 min (26 atoms, 280 k-points) on 16 vCPUs (Intel Xeon), summing to 9.1 min.", "r²SCAN relaxation, 2 runs (spin-polarised): 50 s (13 atoms, 240 k-points, 6 steps) and 99 s (26 atoms, 120 k-points, 4 steps) on 16 vCPUs (Intel Xeon).", "r²SCAN single point with band energies (26 atoms, 280 k-points, bands at 370 k-points, spin-polarised): 4.7 min on 16 vCPUs (Intel Xeon).", "r²SCAN single point with density of states (26 atoms, 60 k-points, 480-point k-mesh for the density of states, spin-polarised): 1.9 min on 16 vCPUs (Intel Xeon).", "r²SCAN+SOC single point with density of states (26 atoms, 60 k-points, 480-point k-mesh for the density of states): 8.5 min on 16 vCPUs (Intel Xeon).", "Together these used 7.2 vCPU-hours."]}}